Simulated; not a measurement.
{"formula": "C8H14O5", "space_group": "P2_1", "property": "relaxed structure and formation energy", "method": {"name": "r²SCAN+rVV10", "program": "dft", "known_error": "On molecular and organic crystals with hydrogen in our tests, none with a Hubbard U, it put 14 formation energies 0.1 eV per atom below their measured enthalpies, and made volumes 5% too small, on average. Its competing phases and elements may have used any of our builds. Put on one zero, their energies agreed within 0.13 meV per atom in nine of ten, but about one magnetic run in fifty ended in another state."}, "notes": ["The hull is built from a list of measured and predicted phases of these elements, in the same method. Most of those were relaxed by a learned potential and then loosely by DFT, which in a few left the potential's cell as it was.", "The formation energy leaves out zero-point energy, which matters with so much hydrogen.", "The cohesive energy is relative to free atoms, and not to free molecules.", "An organic compound can lie far above the hull and still keep, since its bonds change only over high barriers.", "The groups are judged by their atoms' distances, and leave out bonds to metals.", "A label such as C1 counts that element's sites, in the structure's order.", "The formation energy is relative to graphite, H₂ molecules and O₂ molecules.", "Our list of phases has no other structure of this formula, so none was compared.", "In a crystal of molecules, the gap in r²SCAN+rVV10 was typically 35 to 45% narrower than by G₀W₀ in our tests."], "values": {"formation_energy_eV_per_atom": -0.392, "energy_above_hull_meV_per_atom": 249, "cohesive_energy_eV_per_atom": 4.41, "band_gap_eV": 5.68, "gap_is_direct": false, "least_direct_gap_eV": 5.75, "density_g_per_cm3": 1.53, "volume_Å3_per_atom": 7.63, "magnetic_order": "none", "covalent_groups_of_non_metals_per_formula_unit": {"C8H14O5": 1}, "dimensions_of_bonding": 0, "is_polar": true, "nearest_neighbours_Å": {"H–O": 0.97, "C–H": 1.08, "C–O": 1.39}, "neighbours": {"C1 and C2": "3 H at 1.08 to 1.09 Å and 1 O at 1.42 to 1.43 Å", "C3": "2 O at 1.39 and 1.42 Å and 2 C at 1.52 and 1.55 Å", "C4, C5 and C7": "1 H at 1.09 Å, 1 O at 1.41 to 1.44 Å and 2 C at 1.53 to 1.55 Å", "C6 and C8": "2 H at 1.09 to 1.10 Å (109° apart), 1 O at 1.42 to 1.43 Å and 1 C at 1.52 to 1.53 Å (O–C–C 105°)", "H1, H2, H3, H4, H5, H6, H7, H9, H10, H11, H12, H13 and H14": "1 C at 1.08 to 1.10 Å", "H8": "1 O at 0.97 Å, facing 1 O at 2.09 Å (O–H···O 150°)", "O1, O2, O4 and O5": "2 C at 1.39 to 1.44 Å (109 to 115° apart)", "O3": "1 H at 0.97 Å and 1 C at 1.41 Å"}, "lowest_mixture_of_other_formulas": [{"formula": "H2O", "space_group": "R-3", "share_of_atoms": 0.556, "formation_energy_eV_per_atom": -1.067, "structure_is_from": "the Materials Project"}, {"formula": "C", "share_of_atoms": 0.259}, {"formula": "CH4", "space_group": "I-43m", "share_of_atoms": 0.185, "formation_energy_eV_per_atom": -0.258, "structure_is_from": "the Materials Project"}], "energy_above_that_mixture_meV_per_atom": 249}, "structure": {"cell": {"a": 6.166, "b": 6.216, "c": 10.764, "beta": 93.57}, "sites": [["C", "2a", 0.0086, 0, 0.0693], ["C", "2a", 0.0023, 0.5745, 0.6224], ["C", "2a", 0.2204, 0.3781, 0.7723], ["C", "2a", 0.2482, 0.1669, 0.6982], ["C", "2a", 0.4063, 0.0371, 0.7837], ["C", "2a", 0.4364, 0.3953, 0.8485], ["C", "2a", 0.4154, 0.4678, 0.3018], ["C", "2a", 0.4282, 0.6412, 0.4025], ["H", "2a", 0.0014, 0.7308, 0.5776], ["H", "2a", 0.0035, 0.4477, 0.5523], ["H", "2a", 0.0537, 0.1489, 0.1181], ["H", "2a", 0.1436, 0.062, 0.3258], ["H", "2a", 0.1279, 0.5287, 0.9982], ["H", "2a", 0.146, 0.9416, 0.0202], ["H", "2a", 0.0922, 0.0879, 0.6779], ["H", "2a", 0.1746, 0.5817, 0.1973], ["H", "2a", 0.3329, 0.9007, 0.829], ["H", "2a", 0.3265, 0.7791, 0.3725], ["H", "2a", 0.4305, 0.4874, 0.9343], ["H", "2a", 0.3795, 0.5839, 0.4924], ["H", "2a", 0.4583, 0.3112, 0.3424], ["H", "2a", 0.4449, 0.9709, 0.2098], ["O", "2a", 0.0416, 0.3337, 0.8448], ["O", "2a", 0.1937, 0.5666, 0.7032], ["O", "2a", 0.2094, 0.4465, 0.2394], ["O", "2a", 0.3479, 0.2006, 0.5834], ["O", "2a", 0.495, 0.1796, 0.8795]], "relaxed_in": "r²SCAN+rVV10", "before_relaxation": {"source": "a measured one from the Crystallography Open Database", "space_group": "P2_1", "cell": {"a": 6.5, "b": 6.337, "c": 10.983, "beta": 93.07}, "sites": [["C", "2a", 0.0017, 0, 0.0763], ["C", "2a", 0.0177, 0.5513, 0.6214], ["C", "2a", 0.2214, 0.3686, 0.7729], ["C", "2a", 0.2504, 0.1572, 0.706], ["C", "2a", 0.4072, 0.0384, 0.7876], ["C", "2a", 0.4243, 0.3912, 0.8476], ["C", "2a", 0.4299, 0.4652, 0.2976], ["C", "2a", 0.4532, 0.6269, 0.3988], ["H", "2a", 0.0128, 0.6815, 0.5767], ["H", "2a", 0.0223, 0.4352, 0.5656], ["H", "2a", 0.0333, 0.124, 0.1239], ["H", "2a", 0.1028, 0.0394, 0.3322], ["H", "2a", 0.1132, 0.5284, 0.9799], ["H", "2a", 0.1192, 0.9612, 0.0319], ["H", "2a", 0.1202, 0.0793, 0.6971], ["H", "2a", 0.202, 0.5786, 0.204], ["H", "2a", 0.3432, 0.9178, 0.8267], ["H", "2a", 0.3685, 0.7497, 0.3794], ["H", "2a", 0.4046, 0.4712, 0.9214], ["H", "2a", 0.4113, 0.5674, 0.475], ["H", "2a", 0.4692, 0.3263, 0.3304], ["H", "2a", 0.4747, 0.9635, 0.1992], ["O", "2a", 0.0495, 0.3306, 0.8446], ["O", "2a", 0.1966, 0.5482, 0.7017], ["O", "2a", 0.2293, 0.453, 0.2434], ["O", "2a", 0.3385, 0.1832, 0.5914], ["O", "2a", 0.4914, 0.1832, 0.8768]]}}, "measured": ["Measured at 291 K: a = 6.500 Å, b = 6.337 Å, c = 10.983 Å and β = 93.07° (Acta Crystallographica E, 2007; COD 2214647). The relaxed volume is 8.8% smaller. In the measured cell, the relaxed fractional coordinates put every atom but H within 0.18 Å of its measured place, and every H within 0.32 Å. A measured place of H is often rough, above all where it was found with X-rays, which hardly see H and put it too near the atom that it is bonded to."], "notes_on_the_results": {"notes": ["DFT reaches this structure both by itself and after a learned potential has taken the relaxation's first steps. No distortion of lower symmetry was looked for, except any that an order of spins or orbitals brings, so the crystal may be unstable against one.", "Its volume ends 9% smaller than in the measured structure from which it began. The calculation leaves out thermal and zero-point expansion.", "The strongest bonds, judged by their lengths, form separate C₈H₁₄O₅ groups, and the shortest contact between those is H–H at 1.94 Å. Between atoms other than H it is O–O at 2.97 Å.", "No moments survive from a start with parallel spins.", "The band gap is indirect, from Γ to the zone-boundary point k = (0.5, 0, −0.5). The least direct gap lies at Γ. Here k is in the reciprocal axes of the conventional cell."]}, "run_times": {"relaxation_and_ground_state": ["The learned potential PET-MAD, first guess at the structure, which DFT may not use (54 atoms): 45 s on 4 vCPUs (AMD EPYC).", "r²SCAN+rVV10 single point, 2 runs (54 atoms, 24 k-points, spin-polarised): 15 s each on 16 vCPUs (AMD EPYC).", "r²SCAN+rVV10 relaxation, 4 runs (54 atoms): from 13 s (18 k-points, 3 steps) to 34 s (24 k-points, 15 steps) on 16 vCPUs, summing to 90 s.", "r²SCAN+rVV10 single point with band energies, 2 runs (54 atoms, 24 k-points): 12 s (bands at 20 k-points) and 26 s (bands at 73 k-points) on 16 vCPUs.", "Together these used 45 vCPU-minutes."]}}